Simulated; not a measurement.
{"formula": "SrVN2", "space_group": "P2_1/c", "property": "electric field gradients and quadrupole couplings", "method": {"name": "r²SCAN", "program": "dft", "known_error": "In our tests on 74 crystals, 83 quadrupole couplings of various elements lay typically 10% from the measured ones, and within 25% four times in five, though small ones can be far off."}, "notes": ["The gradients are for atoms at rest. Vzz is the tensor's principal value of largest size. A coupling is the size of eQVzz/h, for the isotope's tabulated quadrupole moment Q (Stone, IAEA, INDC(NDS)-0833, 2021). A site's number counts its element's sites in the structure's order."], "caution": "Some of these results are doubtful; see the notes after them.", "values": {"sites": {"Sr": {"Vzz_1e21_V_per_m2": -8.14, "asymmetry": 0.31, "isotope": "87Sr", "quadrupole_coupling_size_MHz": 60.0, "highest_NQR_line_MHz": 9.93}, "V": {"Vzz_1e21_V_per_m2": -6.46, "asymmetry": 0.94, "Vzz_axis": "at 51° to its shortest bond (to N)", "isotope": "51V", "quadrupole_coupling_size_MHz": 8.12, "highest_NQR_line_MHz": 1.57}, "N1": {"Vzz_1e21_V_per_m2": -2.43, "asymmetry": 0.35, "isotope": "14N", "quadrupole_coupling_size_MHz": 1.2, "highest_NQR_line_MHz": 1.01}, "N2": {"Vzz_1e21_V_per_m2": -2.14, "asymmetry": 0.8, "isotope": "14N", "quadrupole_coupling_size_MHz": 1.06, "highest_NQR_line_MHz": 1.01}}}, "structure": {"cell": {"a": 6.267, "b": 7.343, "c": 5.673, "beta": 113.61}, "sites": [["Sr", "4e", 0.1549, 0.0741, 0.3164], ["V", "4e", 0.38, 0.6438, 0.4295], ["N", "4e", 0.239, 0.7305, 0.1027], ["N", "4e", 0.2898, 0.0972, 0.9217]], "relaxed_in": "r²SCAN", "starting_structure": "a calculated one from the Alexandria database"}, "ground_state": {"method": "r²SCAN", "program": "dft", "energy_above_hull_meV_per_atom": 77, "magnetic_order": "none"}, "notes_on_the_results": {"notes": ["By Löwdin's projections, V's d orbitals hold 3.62 electrons, and dxy + dx²−y² − (dxz + dyz)/2 − dz² is −0.10, with z along the axis of Vzz. These counts move charge from anions to cations, so they compare only between sites with like neighbours, and to about 0.03 electron. A positive imbalance makes Vzz more positive, but uneven p orbitals, which aren't counted, often outweigh it.", "Where the asymmetry is near 1, Vzz's sign and axis say little.", "The remaining notes are on the crystal's structure and ground state.", "In r²SCAN, a gap as narrow as this crystal's is often half the real one, or less."]}, "run_times": {"this_property": ["r²SCAN single point with electric field gradients (16 atoms, 180 k-points): 11 s on 16 vCPUs (AMD EPYC).", "r²SCAN single point (16 atoms, 180 k-points): 12 s on 16 vCPUs (AMD EPYC).", "Together these used 6.1 vCPU-minutes."]}}